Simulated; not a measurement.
{"formula": "Ta4MoFe", "space_group": "P4/mmm", "property": "magnetocrystalline anisotropy and orbital moments", "method": {"name": "r²SCAN with spin–orbit coupling, in the projected form, by second variation, summed by tetrahedra", "program": "dft", "known_error": "On 20 ferromagnetic metals in our tests, given their measured structures and orders, it had the measured easy direction for 16 and the anisotropy constant within a factor of two for 10, but another order can reverse its sign. r²SCAN has no unique form for spins that can tilt. On 60 random magnets with small cells, in the DFT code but with smearing, older PAW data and coarser k-meshes, the spin–orbit part in its multicollinear form, which we trust less, differed from the projected form's by a median of 21%, and had the other sign for 6. In the projected form, second variation came within 10% of self-consistent runs for 56 of the 58 of those that had both."}, "notes": ["With so heavy an element, second variation can be a third off a self-consistent result.", "The anisotropy is for 0 K, and includes the dipolar energy. We haven't tested the orbital moments against measurements.", "An element's sites are numbered as they come in the structure.", "The remaining notes are on the crystal's structure and ground state.", "r²SCAN puts the magnetic metals Cr, Fe and Co too low in energy beside many of their compounds, so one that has been made can seem unstable, most of all where that element is among its competing phases.", "r²SCAN can give a metal moments that are too large, or that the real one lacks, and can choose the wrong order."], "structure": {"cell": {"a": 3.176, "c": 9.739}, "sites": [["Ta", "2g", 0, 0, 0.347], ["Ta", "2h", 0.5, 0.5, 0.1638], ["Mo", "1a", 0, 0, 0], ["Fe", "1d", 0.5, 0.5, 0.5]], "relaxed_in": "r²SCAN", "starting_structure": "a calculated one from the Alexandria database"}, "values": {"anisotropy_constant_MJ_per_m3": 1.72, "anisotropy_energy_meV_per_magnetic_atom": 1.1, "easy_axis": "c", "direction_is_clear_of_the_k_point_error": true, "orbital_moments_μB": {"spins along c": {"Ta1": -0.011, "Ta2": -0.018, "Fe": 0.058}, "spins along a": {"Ta1": -0.028, "Ta2": -0.009, "Fe": 0.056}}}, "ground_state": {"method": "r²SCAN", "program": "dft", "energy_above_hull_meV_per_atom": 17, "magnetic_order": "antiferromagnetic"}, "notes_on_the_results": {"notes": ["In the calculated order, spins are parallel out to 9.53 Å, and opposed in all of the Fe–Fe pairs at 9.74 Å and in none at 10.04 Å. The real crystal's pattern can be another.", "Spin–orbit coupling is added to the collinear state by second variation. In r²SCAN the spin moments within atomic spheres are Ta1 ±0.22, Ta2 ±0.03, Fe ±1.66 μB.", "The easy axis is c. Spins at right angles to it, along a, cost 1.06 meV per magnetic atom more, so K = 1.72 MJ/m³, to within about 0.05 from the k-points and how they are summed.", "In meV per magnetic atom, the energy along a less that along c is made of +1.03 from spin–orbit coupling in second variation with smearing, +0.04 from removing the smearing and −0.01 from the dipolar fields between the atoms (without a sample's shape). Half the change in each element's spin–orbit energy is Ta +0.75, Mo +0.03, Fe −0.02. That splits what two elements cause together equally between them, and would add up to the first part if second order were exact.", "Orbital moments are means over a site's atoms, projected on orthogonalised (Löwdin) atomic orbitals, in second variation, and positive where parallel to the atom's spin.", "The dipolar part is summed over the spin density of the run without spin–orbit coupling. It leaves out each atom's field on itself, taking an atom to be all the points that lie nearest to it.", "In its projected form, r²SCAN sees the spin density only along the direction that is being tested, so a tilt of the spins away from that direction has no exchange field.", "The finest k-mesh has 5,292 points. The directions' energies are summed on it by tetrahedra, which have no smearing but converge more slowly with the k-mesh. The density, the spin and orbital moments and the elements' shares have a Gaussian smearing of 0.1 eV. The PAW data and the cutoff, of 561 eV, are the defaults of the DFT code."]}, "run_times": {"this_property": ["r²SCAN single point (12 atoms, 196 k-points, spin-polarised): 36 s on 8 vCPUs (Intel Xeon).", "NumPy and SciPy, dipolar sum over the spin density: 7 s on 8 vCPUs (Intel Xeon).", "r²SCAN single point with force-theorem magnetic anisotropy, continued from the converged state, 3 runs (12 atoms, 196 k-points, spin-polarised): from 2.2 min to 13 min (5,292-point k-mesh for the non-self-consistent bands) on 8 vCPUs (Intel Xeon), summing to 21 min.", "Together these used 2.9 vCPU-hours."]}}